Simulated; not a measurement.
{"material": "A free film of monoclinic (P2₁/c) HfO2 with (100) faces, 5 layers of cations thick, at its crystal's own lattice, bare", "series": ["A free film of HfO2 with faces that come from the fluorite cube's {100}, 5 layers of cations thick, at its crystal's own lattice, bare. What changes is the phase and its face.", "A free film of monoclinic (P2₁/c) HfO2 with (100) faces, at its crystal's own lattice, bare. What changes is the thickness.", "A free film of a compound in the phase monoclinic (P2₁/c) with (100) faces, 5 layers of cations thick, at its crystal's own lattice, bare. What changes is the compound."], "method": "Plane-wave PAW DFT in VASP 6.6.1, with static nuclei and a 600 eV cutoff, on a neutral periodic film of Hf10O20 with 14 Å of vacuum and a dipole correction. It was cut from the crystal's r²SCAN+rVV10 structure (indexed on a cell of 5.087, 5.183 and 5.249 Å at 90.0°, 99.3° and 90.0°), with a face of 5.183 × 5.249 Å at 90.0°. Energies are on a 2×2 k-mesh that is shifted off Γ. Levels are on a 2×2 one with Γ, which can miss a band's edge, and so are HSE06's energies, as differences from r²SCAN+rVV10's. One-shot HSE06 is HSE06's energy and levels on r²SCAN+rVV10's orbitals, without self-consistency. There is no vibrational energy, substrate or electrode. The learned potential PET-MAD, with an electrostatic term of ours, relaxed 353 arrangements of a face on 1 cut between the layers of cations, with the inside held, and then 20 whole films. With its steps, r²SCAN+rVV10 relaxed 3 structures, and this is the lowest that keeps the phase. The others ended +0.17 and +0.30 eV from it. No larger cell was searched, and no other phase unless the film fell into it. Every atom was free, with no symmetry. The other functionals' values are single points on that structure and on its crystal's. By our own marks, a film keeps its phase if at most a twentieth of its middle layers' bonds break, as few are new, and as vectors they lie within 0.42 Å of the crystal's on average. A bond that moves by over 1.2 Å counts as broken.", "known_errors": ["r²SCAN+rVV10's bare surface energies, as means over Wulff shapes, against 17 measured on oxides, nearly all by calorimetry on powders: 28% off on average (our mark is 25%), and 7 are too large in size; the changes between them are 79% off (mark 50%), and 37 of 49 go the right way. This missed our marks. The measurements disagree too: monoclinic ZrO2 has 3.45 J/m² by its heat of solution (Radha et al., 2009), and 1.93 by that of adsorbing water (Drazin and Castro, 2015).", "r²SCAN+rVV10's shifts of the outer atoms, against 18 from diffraction on TiO2, Al2O3, MgO and ZnO: 64% off on average (our mark is 40%), and 12 are too large in size; 16 of 18 have the right sign. This missed our marks.", "The crystals' ionisation energies in HSE06, one-shot or self-consistent, against 9 from photoemission on oxides and GaN: 7% off on average (our mark is 10%), and 3 are too large in size; the changes between them are 71% off (mark 50%), and 24 of 27 go the right way. This missed our marks.", "A search with twice the effort, from another seed, found a lower form, by over 0.02 J/m², in 0 of 40 bare films that keep their phase. The largest gain was 0.00 J/m², or 0% of their mean surface energy.", "The records give the forms so found, but a film with no such start may have missed as much.", "In PBEsol, Quantum ESPRESSO's energies for each area differ from VASP's by 1.1% on average, in 82 of our bare films.", "On average over the 348 of our bare HfO2 films that had both, one-shot HSE06 differs from self-consistent HSE06 by 0.3% in the energy for each area, +0.05 eV (+0.6%) in the ionisation energy and +0.13 eV (+2.5%) in the gap.", "Another code, our DFT code, with its own PAW files, puts the polar, antipolar and tetragonal crystals' r²SCAN+rVV10 energies over the monoclinic's within 2.1 meV per cation of VASP's, and within 3.5%."], "thickness_at_the_crystal's_density_nm": 1.25, "r²SCAN+rVV10_phase": "Of the 28 bonds that its middle has as cut, it has broken 0, and it has made 0 new. As vectors they lie 0.05 Å from the crystal's. The coordination there is 6.8. So it keeps its phase.", "energies": {"about": "The film's energy over that of its crystal, for the area of its two faces, so it's their mean.", "surface_energy_J_per_m2": {"r²SCAN+rVV10": 2.427, "r²SCAN": 2.184, "PBEsol": 2.038, "LDA": 2.293, "one-shot HSE06": 2.042, "HSE06": 2.037, "spread_as_percent_of_the_main_value": 16}, "the_compound's_usual_phase": "monoclinic (P2₁/c)", "the_film's_energy_over_that_phase's_crystal_meV_per_cation": {"r²SCAN+rVV10": 824.1, "r²SCAN": 741.5, "PBEsol": 692.2, "LDA": 778.7, "one-shot HSE06": 693.6, "HSE06": 691.8}}, "r²SCAN+rVV10_stress": {"about": "The film's stress beyond its crystal's, as the mean of its two faces. It's positive where a face would shrink, and x is along the cell's first axis.", "surface_stress_N_per_m": {"xx": 1.95, "yy": 1.83, "xy": 2.76}}, "levels_eV": {"the_top's_vacuum_over_the_bottom's": {"r²SCAN+rVV10": -0.25, "r²SCAN": -0.25, "PBEsol": -0.21, "LDA": -0.21, "HSE06": -0.28}, "about_the_edges": "Against the vacuum beside each face. The film's own edges are its last filled and first empty levels, wherever in the film they lie. The crystal's edges are those of the bulk, placed by the mean potential at the middle layers' cations, so they leave out surface states and confinement.", "the_film's_own_edges": {"r²SCAN+rVV10": {"top": {"ionisation_energy": 7.29, "electron_affinity": 3.05}, "bottom": {"ionisation_energy": 7.54, "electron_affinity": 3.31}, "gap": 4.24}, "one-shot HSE06": {"top": {"ionisation_energy": 8.04, "electron_affinity": 2.62}, "bottom": {"ionisation_energy": 8.3, "electron_affinity": 2.87}, "gap": 5.42}, "HSE06": {"top": {"ionisation_energy": 7.99, "electron_affinity": 2.69}, "bottom": {"ionisation_energy": 8.27, "electron_affinity": 2.96}, "gap": 5.31}}, "the_crystal's_edges": {"r²SCAN+rVV10": {"top": {"ionisation_energy": 7.69, "electron_affinity": 3.13}, "bottom": {"ionisation_energy": 7.94, "electron_affinity": 3.39}, "gap": 4.55}, "one-shot HSE06": {"top": {"ionisation_energy": 8.43, "electron_affinity": 2.67}, "bottom": {"ionisation_energy": 8.68, "electron_affinity": 2.92}, "gap": 5.76}, "HSE06": {"top": {"ionisation_energy": 8.41, "electron_affinity": 2.75}, "bottom": {"ionisation_energy": 8.68, "electron_affinity": 3.03}, "gap": 5.66}}}, "r²SCAN+rVV10_structure": {"about": "Coordinations are Hoppe's effective ones, with their weighted bond lengths. An anion's charge is Bader's, with its hydrogens'. A face's anions are those down to 1.2 Å under its outer layer of cations.", "space_group_within_0.05_A": "P1", "its_cut_leaves_two_like_faces": false, "the_crystal": {"coordination": 6.8, "bond_A": 2.125, "bader_charge_e": 2.65, "anions": ["4 O on 3 cations at 2.08 Å, -1.30 e", "4 O on 4 cations at 2.19 Å, -1.35 e"]}, "layers_of_cations_from_the_top": {"coordination": [4.8, 6.8, 6.8, 6.7, 5.3], "bond_A": [2.043, 2.14, 2.124, 2.121, 2.074], "bader_charge_e": [2.58, 2.63, 2.65, 2.64, 2.57]}, "spacings_between_them_A": [2.734, 2.203, 2.785, 2.187], "their_changes_from_the_crystal's_percent": [-1.7, -1.6, 0.1, -2.3], "each_face's_anions_and_any_foreign_ones_inside": {"top": ["2 O on 2 cations at 2.03 Å, -1.27 e", "2 O on 3 cations at 2.07 Å, -1.29 e"], "bottom": ["2 O on 2 cations at 1.97 Å, -1.21 e", "2 O on 4 cations at 2.23 Å, -1.38 e"]}, "cell_A": [[5.183, 0.0, 0.0], [0.0, 5.249, 0.0], [0.0, 0.0, 25.9]], "fractional_positions": {"O": "0.6187 0.9377 0.7289; 0.0765 0.4677 0.7210; 0.5034 0.3652 0.6670; 0.0995 0.9204 0.6621; 0.6135 0.7836 0.6239; 0.8941 0.2824 0.6164; 0.2341 0.6536 0.5572; 0.2679 0.1533 0.5554; 0.7562 0.6356 0.5345; 0.7408 0.1337 0.5329; 0.3441 0.5459 0.4638; 0.1518 0.0455 0.4634; 0.8426 0.3985 0.4341; 0.6539 0.8982 0.4339; 0.2549 0.3162 0.3659; 0.2415 0.8160 0.3659; 0.7348 0.2882 0.3395; 0.7615 0.7879 0.3394; 0.1740 0.2336 0.2712; 0.3224 0.7337 0.2711", "Hf": "0.8528 0.2030 0.6932; 0.3795 0.7105 0.6931; 0.5471 0.4080 0.5879; 0.9503 0.9077 0.5872; 0.0430 0.3857 0.5027; 0.4542 0.8872 0.5023; 0.5479 0.5582 0.3950; 0.9487 0.0586 0.3949; 0.4289 0.0394 0.3105; 0.0677 0.5396 0.3105"}}, "run_times": ["a crystal's r²SCAN+rVV10 relaxation in VASP, with steps from PET-MAD (12 atoms): 473 s on 16 vCPUs (AMD EPYC).", "a search of the faces with the learned potential PET-MAD, 2 runs (30 atoms): 222 to 641 s each on 16 vCPUs (AMD EPYC, Intel Xeon).", "a film's r²SCAN+rVV10 relaxation in VASP, with steps from PET-MAD, 3 runs (30 atoms): 357 to 730 s each on 16 vCPUs (AMD EPYC).", "a film's single points in VASP, in r²SCAN+rVV10, r²SCAN, PBEsol and the LDA, with Bader's charges by critic2 (30 atoms): 524 s on 16 vCPUs (Intel Xeon).", "a film's one-shot HSE06 single point in VASP, after one in r²SCAN+rVV10 (30 atoms): 270 s on 16 vCPUs (Intel Xeon).", "a film's HSE06 single point in VASP, after one in r²SCAN+rVV10 (30 atoms): 1,519 s on 16 vCPUs (AMD EPYC).", "a crystal's single points in VASP, in r²SCAN+rVV10, r²SCAN, PBEsol and the LDA, with Bader's charges by critic2 (12 atoms): 158 s on 8 vCPUs (AMD EPYC).", "a crystal's one-shot HSE06 single point in VASP, after one in r²SCAN+rVV10, 2 runs (12 atoms): 101 to 135 s each on 8 vCPUs (AMD EPYC).", "a crystal's HSE06 single point in VASP, after one in r²SCAN+rVV10 (12 atoms): 631 s on 16 vCPUs (AMD EPYC).", "a crystal's single points in VASP, in r²SCAN+rVV10, r²SCAN, PBEsol and the LDA, with Bader's charges by critic2 (12 atoms): 176 s on 16 vCPUs (AMD EPYC).", "a crystal's HSE06 single point in VASP, after one in r²SCAN+rVV10 (12 atoms): 583 s on 32 vCPUs (AMD EPYC)."]}